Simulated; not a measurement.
{"formula": "AmPd2Pt3", "space_group": "P6/mmm", "property": "relaxed structure and formation energy", "method": {"name": "r²SCAN", "program": "dft", "known_error": "On compounds of Pa to Cm in our tests, with or without rVV10, it missed over 50 measured formation enthalpies by 0.07 to 0.08 eV per atom and 147 volumes by 2.2% on average."}, "notes": ["DFT took every step of the relaxation. No distortion of lower symmetry was looked for, except any that an order of spins or orbitals brings, so the crystal may be unstable against one.", "The values with spin–orbit coupling rest on a further run, with no atom moved and the spins started along c. All the others leave it out. With Pa to Cm we haven't tested the coupling's effect on the formation energy against measurement, and it can differ much between functionals and between programs.", "The hull is built from a list of measured and predicted phases of these elements, in the same method. Most of those were relaxed by a learned potential and then loosely by DFT, which in a few left the potential's cell as it was.", "In our tests the cohesive energies of 22 transition metals missed by 0.4 eV per atom on average, and a compound carries its elements' errors in proportion.", "In our tests the cohesive energies of Th to Cm missed by up to 1 eV per atom.", "The density takes Am's mass number as 243.", "The states at the Fermi level are averaged over about 0.1 eV.", "Our list of phases has no other structure of this formula, so none was compared.", "Nearly all the compounds of Am from which the hull is built are copies of like elements' compounds, so a missing competing phase is likelier than usual.", "A partly filled 5f shell has several states in r²SCAN, and a calculation can end in one that is up to 0.1 eV per atom above the lowest, with another gap and another ranking of the magnetic orders. In our tests, r²SCAN's volumes for metals with moments on americium ran from 4 to 15% too large. In our tests against measurement, r²SCAN bound trivalent americium too weakly, by about 0.8 eV for each Am atom, and tetravalent by 0.4. So it can make americium divalent where it really isn't.", "The moments on americium are the spins alone, without the orbital moment. In trivalent americium, the usual kind, the orbital moment cancels the spin, so americium may really have no moment.", "Americium has no stable isotope, so this crystal is radioactive.", "DFT can miss strong correlation in the 5f bands of americium, so the real states at the Fermi level may be quite different.", "r²SCAN can give a metal moments that are too large, or that the real one lacks, and can choose the wrong order."], "structure": {"cell": {"a": 5.345, "c": 4.421}, "sites": [["Am", "1a", 0, 0, 0], ["Pd", "2c", "1/3", "2/3", 0], ["Pt", "3g", 0.5, 0, 0.5]], "relaxed_in": "r²SCAN", "before_relaxation": {"source": "a guess, made by putting other elements into another crystal's structure, with its cell estimated from like compounds, by learned potentials and a fit to DFT's volumes", "space_group": "P6/mmm", "cell": {"a": 5.338, "c": 4.455}, "sites": [["Am", "1a", 0, 0, 0], ["Pd", "2c", "1/3", "2/3", 0], ["Pt", "3g", 0.5, 0, 0.5]]}}, "values": {"formation_energy_eV_per_atom": -0.573, "energy_above_hull_meV_per_atom": 0, "cohesive_energy_eV_per_atom": 5.16, "band_gap_eV": 0.0, "states_at_fermi_level_per_eV_per_atom": 1.26, "unenhanced_sommerfeld_coefficient_mJ_per_K2_per_mol_of_atoms": 2.96, "density_g_per_cm3": 15.81, "volume_Å3_per_atom": 18.23, "magnetic_order": "antiferromagnetic", "kind_of_order_is_decided_in_this_method": true, "net_moment_μB_per_formula_unit": 0.0, "formation_energy_with_spin_orbit_eV_per_atom": -0.579, "band_gap_with_spin_orbit_eV": 0.0, "states_at_fermi_level_with_spin_orbit_per_eV_per_atom": 1.37, "dimensions_of_bonding": 3, "is_polar": false, "nearest_neighbours_Å": {"Pt–Pt": 2.67, "Pd–Pt": 2.7, "Am–Pd": 3.09}, "neighbours": {"Am": "6 Pd at 3.09 Å and 12 Pt at 3.47 Å", "Pd": "6 Pt at 2.70 Å, 3 Pd at 3.09 Å and 3 Am at 3.09 Å", "Pt": "4 Pt at 2.67 Å, 4 Pd at 2.70 Å and 4 Am at 3.47 Å [distorted icosahedron]"}, "lowest_mixture_of_other_formulas": [{"formula": "AmPdPt4", "space_group": "P-6m2", "share_of_atoms": 0.4, "formation_energy_eV_per_atom": -0.605, "structure_is_by_analogy": true}, {"formula": "Am3Pd2Pt7", "space_group": "R-3m", "share_of_atoms": 0.4, "formation_energy_eV_per_atom": -0.816, "structure_is_by_analogy": true}, {"formula": "Pd", "share_of_atoms": 0.2}], "energy_above_that_mixture_meV_per_atom": -4}, "notes_on_the_results": {"notes": ["The formation energy is relative to distorted double hcp Am (antiferromagnetic in r²SCAN, unlike the real metal), fcc Pd (ferromagnetic in r²SCAN, unlike the real metal; the moments lower that metal by about 10 meV per Pd atom) and fcc Pt.", "The relaxed crystal is itself among the listed phases, one built by analogy with a form of NdPd₂Pt₃."]}, "run_times": {"relaxation_and_ground_state": ["r²SCAN single point, 6 runs (spin-polarised): from 16 s (6 atoms, 5×5×5 k-mesh) to 87 s (6 atoms, 1,200 k-points) on 4 vCPUs (Intel Xeon), summing to 4.4 min.", "r²SCAN single point, 4 runs (12 atoms, spin-polarised): from 10 s to 38 s (both of those: 192 k-points, light settings) on 16 vCPUs, summing to 90 s.", "r²SCAN relaxation, 4 runs (spin-polarised): from 24 s (6 atoms, 441 k-points, 6 steps) to 9.4 min (12 atoms, 600 k-points, 4 steps) on 16 vCPUs, summing to 12 min.", "r²SCAN single point with band energies (12 atoms, 600 k-points, bands at 182 k-points, spin-polarised): 46 s on 16 vCPUs (AMD EPYC).", "r²SCAN single point with density of states (12 atoms, 128 k-points, 1,024-point k-mesh for the density of states, spin-polarised): 23 s on 16 vCPUs (AMD EPYC).", "r²SCAN+SOC single point with density of states (12 atoms, 128 k-points, 1,024-point k-mesh for the density of states): 7.8 min on 16 vCPUs (Intel Xeon).", "Together these used 6.3 vCPU-hours."]}}